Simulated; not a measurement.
{"formula": "CaRu2Ga3", "space_group": "Cmcm", "property": "electric field gradients and quadrupole couplings", "method": {"name": "r²SCAN", "program": "dft", "known_error": "In our tests on 74 crystals, 83 quadrupole couplings of various elements lay typically 10% from the measured ones, and within 25% four times in five, though small ones can be far off."}, "notes": ["The gradients are for atoms at rest. Vzz is the tensor's principal value of largest size. A coupling is the size of eQVzz/h, for the isotope's tabulated quadrupole moment Q (Stone, IAEA, INDC(NDS)-0833, 2021). A site's number counts its element's sites in the structure's order."], "caution": "Some of these results are doubtful; see the notes after them.", "structure": {"cell": {"a": 9.64, "b": 7.759, "c": 5.788}, "sites": [["Ca", "4c", 0, 0.1484, 0.25], ["Ru", "8e", 0.2916, 0, 0], ["Ga", "4c", 0, 0.5349, 0.25], ["Ga", "8g", 0.1938, 0.773, 0.25]], "relaxed_in": "r²SCAN", "starting_structure": "a calculated one from the Open Quantum Materials Database"}, "values": {"sites": {"Ca": {"Vzz_1e21_V_per_m2": -2.77, "asymmetry": 0.57, "isotope": "43Ca", "quadrupole_coupling_size_MHz": 2.74, "highest_NQR_line_MHz": 0.566}, "Ru": {"Vzz_1e21_V_per_m2": -10.2, "asymmetry": 0.0, "isotope": "101Ru", "quadrupole_coupling_size_MHz": 114, "highest_NQR_line_MHz": 34.1}, "Ga1": {"Vzz_1e21_V_per_m2": -12.1, "asymmetry": 0.98, "isotope": "69Ga", "quadrupole_coupling_size_MHz": 50.2, "highest_NQR_line_MHz": 28.8}, "Ga2": {"Vzz_1e21_V_per_m2": 11.2, "asymmetry": 0.85, "Vzz_axis": "at 76° to its shortest bond (to Ru)", "isotope": "69Ga", "quadrupole_coupling_size_MHz": 46.4, "highest_NQR_line_MHz": 25.8}}}, "ground_state": {"method": "r²SCAN", "program": "dft", "energy_above_hull_meV_per_atom": 21, "magnetic_order": "none"}, "notes_on_the_results": {"notes": ["By Löwdin's projections, Ga1's p orbital along the axis of Vzz holds 0.81 electrons, and the two across it 0.67 each on average; Ga2's p orbital along the axis of Vzz holds 0.67 electrons, and the two across it 0.77 each on average. These counts move charge from anions to cations, so they compare only between sites with like neighbours, and to about 0.03 electron. In our tests an imbalance of under 0.2 electron followed the gradient poorly.", "At Ca and Ru, a coarser mesh of k-points may change the gradient by up to a quarter, or by 0.04 × 10²¹ V/m² where it is small.", "Where the asymmetry is near 1, Vzz's sign and axis say little."]}, "run_times": {"this_property": ["r²SCAN single point with electric field gradients, 2 runs (12 atoms): 13 s (420 k-points) and 22 s (896 k-points) on 16 vCPUs (AMD EPYC).", "r²SCAN single point (12 atoms, 420 k-points): 17 s on 16 vCPUs (AMD EPYC).", "Together these used 14 vCPU-minutes."]}}